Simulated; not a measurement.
{"formula": "Y3Al3Si2", "space_group": "Cmcm", "property": "orbital make-up of the electronic states", "method": {"name": "r²SCAN, with Löwdin's projections of the states", "program": "our DFT code", "known_error": "In our tests on 61 crystals, our DFT code and VASP agreed within 0.05 eV on a centre and 1 point on a share nine times in ten, but another choice of orbitals often changes a share by 10 to 60% of itself, and typically moves a centre by 0.1 eV, or by 0.3 for an early metal's d and 0.7 for a metal's p."}, "notes": ["Our DFT code projects the states on free atoms' orbitals, made orthogonal by Löwdin's method, and our own script averages over energy, so counts and shares are approximate.", "A shell's centre is the mean energy of the middle 80% of its filled states, over all its element's atoms, and its marks are the means around their 10% and 90% points. Its count includes its share of the bonds, so a formally empty shell has one too.", "Energies are from the Fermi level, and states are counted down to −17 eV. A shell may have gaps between its marks, so its centre is a mean and needn't be a level. Weight in a distant band can pull a mark far out, and the centre too.", "Densities of states are of both spins, and are converged to about 5%, except beside narrow peaks and in dips. Those at the Fermi level are averaged over about 0.1 eV, so beside a steep edge they take in its tail.", "The rest of the states lies in shells that aren't named, such as most elements' outer s, or in no orbital, as between the atoms. Most metals' empty p shells aren't projected on, so their neighbours' counts and shares take in part of that weight.", "The d shell of Y is wide enough to take in part of the neighbours' states, so its weight in the filled states and at the Fermi level can be too high."], "structure": {"cell": {"a": 4.057, "b": 10.984, "c": 15.473}, "sites": [["Y", "4c", 0, 0.0794, 0.25], ["Y", "8f", 0, 0.3621, 0.0932], ["Al", "4c", 0, 0.8057, 0.25], ["Al", "8f", 0, 0.076, 0.0575], ["Si", "8f", 0, 0.3415, 0.6212]], "relaxed_in": "r²SCAN", "starting_structure": "a calculated one from the Alexandria database"}, "values": {"filled_shells": {"Y 4d": {"electrons_per_atom": 2.2, "centre_eV": -2.09, "lower_mark_eV": -6.5, "upper_mark_eV": -0.3}, "Al 3p": {"electrons_per_atom": 2.2, "centre_eV": -3.07, "lower_mark_eV": -7.8, "upper_mark_eV": -0.9}, "Si 3p": {"electrons_per_atom": 3.1, "centre_eV": -3.3, "lower_mark_eV": -6.2, "upper_mark_eV": -1.5}}, "states_at_the_fermi_level_per_eV_per_atom": 0.4, "mean_states_per_eV_per_atom_in_ranges_from_the_fermi_level": {"−1.5 to 0 eV": 0.45, "−0.3 to 0 eV": 0.38, "0 to 0.3 eV": 0.46, "0 to 1.5 eV": 0.45}, "shares_at_the_fermi_level_percent": {"Y 4d": 62, "Al 3p": 22, "Si 3p": 7, "the rest": 8}, "states_at_the_fermi_level_per_eV_per_atom_of_its_element": {"Y 4d": 0.67, "Al 3p": 0.24, "Si 3p": 0.12}}, "ground_state": {"method": "r²SCAN", "program": "our DFT code", "energy_above_hull_meV_per_atom": 81, "magnetic_order": "none"}, "notes_on_the_results": {"notes": ["Within 1.5 eV of the Fermi level the density of states, per eV and atom and averaged over about 0.1 eV, is highest (0.61) at −1.40 eV. Within 1.5 eV of the Fermi level it is lowest (0.25) at +0.70 eV."]}, "run_times": {"this_property": ["Our DFT code, r²SCAN single point with density of states (16 atoms, 243 k-points, 1,445-point k-mesh for the density of states): 31 s on 16 vCPUs (AMD EPYC)."]}}